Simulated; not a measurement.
{"formula": "La4Mg3Ga", "space_group": "P4/mmm", "property": "optical response and colour of a metal", "method": {"name": "r²SCAN", "program": "dft", "known_error": "In our tests on 21 metals, its reflectance near 633 nm missed the measured one by 4 percentage points in the median, but by 19 to 28 in copper, TiN and AuAl₂, and in an earlier test by 38 in VN."}, "notes": ["The spectrum is that of independent particles, without local fields or spin–orbit coupling. The free electrons' damping isn't calculated, but taken as 0.1 eV. The transitions between bands are smeared by 0.1 eV, and their lifetimes, which would smooth peaks and dips, are left out.", "A reflectance is a flat surface's at normal incidence, and the colour is that of its mirror reflection in daylight. They and ε are means over polarisations. The film is free-standing and has that mean ε, and the sunlight is AM1.5G. The sphere is far smaller than the wavelength, and a value for a range is a mean over photon energy.", "r²SCAN misplaces the f levels of La, so the transitions from or to them are unreliable.", "The lowest plasmon is taken as the first energy at which ε₁ rises through zero with an ε₂ under 2, or under 5 if that zero is sharp. The strongest peak of energy loss can lie far higher. Over 8 eV ε₁ often grazes zero, so the plasmon can be many eV wide, and another zero could have counted. Its energy hasn't been tested against measurement."], "structure": {"cell": {"a": 3.898, "c": 15.941}, "sites": [["La", "2g", 0, 0, 0.1292], ["La", "2g", 0, 0, 0.3907], ["Mg", "1c", 0.5, 0.5, 0], ["Mg", "2h", 0.5, 0.5, 0.2559], ["Ga", "1d", 0.5, 0.5, 0.5]], "relaxed_in": "r²SCAN", "starting_structure": "a calculated one from the Alexandria database"}, "values": {"unscreened_plasma_energy_of_free_electrons_eV": 2.48, "least_unscreened_plasma_energy_over_polarisations_eV": 1.85, "polarisation_of_plasmon_and_onset": "across c", "lowest_plasmon_eV": 10.59, "interband_onset_eV": null, "reflectance_percent": {"450 nm": 56, "550 nm": 57, "633 nm": 60, "650 nm": 61}, "permittivity_at_633_nm": {"ε1": -6.6, "ε2": 19}, "interband_ε2": {"0.5 eV": 61, "0.75 eV": 42, "1 eV": 36, "1.25 eV": 36, "1.5 eV": 26, "2 eV": 18, "3 eV": 11, "5 eV": 4.6}, "plasmonic_quality_−ε1/ε2_at_633_nm": 0.35, "colour_CIELAB": {"L*": 81, "a*": 0, "b*": 1, "C*": 1}, "sunlight_absorbed_by_an_opaque_piece_percent": 39, "daylight_through_a_10_nm_film_percent": 25, "width_of_hyperbolic_range_eV": 0.0, "absorption_of_a_small_sphere_in_water_um2_per_um3": {"400 to 700 nm": 18, "700 to 1350 nm": 4.8}, "mean_interband_ε2_from_800_to_2500_nm": 38}, "ground_state": {"method": "r²SCAN", "program": "dft", "energy_above_hull_meV_per_atom": 30, "magnetic_order": "none"}, "notes_on_the_results": {"notes": ["The free electrons' plasma energy is 2.48 eV (2.7 across c and 1.8 along c). The plasmon is given for light polarised across c, where the crystal conducts best. That polarisation's ε₁ first rises through zero at 0.61 eV, but with an ε₂ of 51 that is too damped to count as a plasmon. The lowest zero that is sharp, or has little loss, is the plasmon at 10.59 eV.", "Up to 8 eV, the mean ε₂ of the transitions between bands has a local peak of 5.3 at 5.3 eV. For light polarised across c, the ε₂ of the transitions between bands is already over 1 at 0.3 eV, the lowest energy that is looked at, so no onset is given. A clear window, in which it stays under 1 just above the plasmon, is looked for only where the plasmon lies under 5 eV.", "Between 0.5 and 5 eV, a small sphere of it in water absorbs with its most prominent peak at 4.44 eV, where its cross-section for each volume is 118 μm² per μm³ and ε is −2.3 + 3.5i for the polarisation that absorbs most. The sphere's plasmon needs ε₁ near −3.5 and a small ε₂.", "From 1.16 eV to 1.35 eV, ε₁ is negative for one polarisation and positive for another, and that is the widest of several such stretches. But to count as hyperbolic it has to be larger in size than ε₂ in both, and no such range is 0.05 eV wide. Within that stretch it comes nearest at 1.22 eV, where ε is −3.9 + 38i across c and 3.5 + 36i along c."]}, "run_times": {"this_property": ["r²SCAN single point with independent-particle optics (8 atoms, 256 k-points, 128-point k-mesh for the optics, 159 bands, k·p interpolation between the k-points): 86 s on 4 vCPUs (AMD EPYC)."]}}